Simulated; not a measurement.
{"formula": "La2C3", "space_group": "I-43d", "property": "surface energy and work function", "of": {"face": "(1 0 0)", "terminations": ["4 C, with La2C at 0.45 Å beneath it as cut", "La2C, with La2C at 1.30 Å beneath it as cut"]}, "method": {"name": "r²SCAN on a slab", "program": "dft", "known_error": "In our r²SCAN tests, work functions were 0.2 eV too low on average and up to 0.7 (37 faces of 16 crystals), and five elements' mean surface energies within 21% of measurement; compounds' are untested."}, "notes": ["The surface stress is rough: in our test on one face of a metal, it went from 0.8 to 1.9 N/m with the mesh and the thickness.", "The cut breaks 30.7 La–C (2.71 to 3.01 Å) and 10.2 La–La (3.62 to 3.83 Å) bonds per nm², for the two new faces together.", "The slab's two sides differ, so its energy and stress are their means, and any pair of numbers is in the order of the terminations.", "The slab is bare and stoichiometric. A learned potential (PET-OMat) chose its cut and starting positions, from which r²SCAN relaxed it, with its middle held. A reconstruction may have been missed, and no other thickness was tried."], "caution": "Some of these results are doubtful; see the notes after them.", "structure": {"cell": {"a": 8.835}, "sites": [["La", "16c", 0.0521, 0.0521, 0.0521], ["C", "24d", 0.3004, 0, 0.25]], "relaxed_in": "r²SCAN", "starting_structure": "a measured one from the Crystallography Open Database", "slab": {"atoms": 60, "thickness_A": 13.3, "surface_cell": {"a": 8.84, "b": 8.84, "gamma": 90.0}}}, "values": {"mean_surface_energy_J_per_m2": 0.99, "work_function_eV": [3.14, 2.48], "mean_tensile_surface_stress_averaged_over_directions_N_per_m": 0.3, "outer_atoms_move_out_from_slab_middle_A": [{"C": {"least": -0.38, "greatest": 0.03}}, {"La": -0.18, "C": -0.72}]}, "ground_state": {"method": "r²SCAN", "program": "dft", "energy_above_hull_meV_per_atom": 14, "magnetic_order": "none"}, "notes_on_the_results": {"notes": ["Relaxing moves C atoms by up to 1.0 Å, so the values are of a face that has rearranged, and may no longer end as it was cut.", "Another cut of this face gives 0.95 J/m²."]}, "run_times": {"this_property": ["The learned potential PET-OMat, first guess at the structure, which DFT may not use (20 atoms): 8 s on 4 vCPUs (AMD EPYC).", "The learned potential PET-OMat, screening and relaxations of candidate slabs, 4 runs: from 2.9 min (at most 112 atoms, 1 face) to 8.1 min (at most 112 atoms, 7 faces) on 16 vCPUs (AMD EPYC), summing to 20 min.", "r²SCAN relaxation in a fixed cell, 6 runs (cell with vacuum): from 2.3 min (40 atoms, 25 k-points, 9 steps) to 6.3 min (60 atoms, 15 k-points, 15 steps) on 16 vCPUs (AMD EPYC), summing to 28 min.", "r²SCAN single point, 10 runs: from 70 s (20 atoms, 704 k-points) to 4.5 min (80 atoms, 32 k-points, cell with vacuum) on 16 vCPUs (AMD EPYC), summing to 26 min.", "Together these used 20 vCPU-hours.", "These runs were for 6 cuts of its faces together."]}}